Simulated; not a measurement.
{"formula": "SmAuBi2", "space_group": "P4/nmm", "property": "orbital make-up of the electronic states", "method": {"name": "r²SCAN+rVV10, with Löwdin's projections of the states", "program": "our DFT code", "known_error": "In our tests on 61 crystals, our DFT code and VASP agreed within 0.05 eV on a centre and 1 point on a share nine times in ten, but another choice of orbitals often changes a share by 10 to 60% of itself, and typically moves a centre by 0.1 eV, or by 0.3 for an early metal's d and 0.7 for a metal's p."}, "notes": ["Our DFT code projects the states on free atoms' orbitals, made orthogonal by Löwdin's method, and our own script averages over energy, so counts and shares are approximate.", "A shell's centre is the mean energy of the middle 80% of its filled states, over all its element's atoms, and its marks are the means around their 10% and 90% points. Its count includes its share of the bonds, so a formally empty shell has one too.", "Energies are from the Fermi level, and states are counted down to −12 eV, or −17 for Sm 5d, Bi 6s and Bi 6p. A shell may have gaps between its marks, so its centre is a mean and needn't be a level. Weight in a distant band can pull a mark far out, and the centre too.", "Densities of states are of both spins, and are converged to about 5%, except beside narrow peaks and in dips. Those at the Fermi level are averaged over about 0.1 eV, so beside a steep edge they take in its tail.", "The rest of the states lies in shells that aren't named, such as most elements' outer s, or in no orbital, as between the atoms. Most metals' empty p shells aren't projected on, so their neighbours' counts and shares take in part of that weight.", "The d shell of Sm is wide enough to take in part of the neighbours' states, so its weight in the filled states and at the Fermi level can be too high.", "These states are calculated without spin–orbit coupling, which would split Au 5d and Bi 6p.", "The remaining notes are on the crystal's structure and ground state.", "Sm is calculated as trivalent, with its 4f electrons held in the core, so their moment and levels are left out. Its PAW file is pslibrary's, regenerated with an added f projector that was set by agreement with VASP.", "The ground state's values with spin–orbit coupling are our DFT code's without it, plus the changes that VASP finds in r²SCAN, since our DFT code can't add it with our PAW files that hold 4f electrons in the core."], "values": {"filled_shells": {"Sm 5d": {"electrons_per_atom": 2.3, "centre_eV": -2.66, "lower_mark_eV": null, "upper_mark_eV": -0.5}, "Au 5d": {"electrons_per_atom": 9.7, "centre_eV": -4.8, "lower_mark_eV": -5.8, "upper_mark_eV": -3.2}, "Bi 6s": {"electrons_per_atom": 1.8, "centre_eV": -11.15, "lower_mark_eV": -12.4, "upper_mark_eV": -6.2}, "Bi 6p": {"electrons_per_atom": 3.4, "centre_eV": -2.95, "lower_mark_eV": -6.1, "upper_mark_eV": -0.7}}, "states_at_the_fermi_level_per_eV_per_atom": 0.32, "mean_states_per_eV_per_atom_in_ranges_from_the_fermi_level": {"−1.5 to 0 eV": 0.45, "−0.3 to 0 eV": 0.33, "0 to 0.3 eV": 0.29, "0 to 1.5 eV": 0.4}, "shares_at_the_fermi_level_percent": {"Bi 6p": 57, "Sm 5d": 23, "Bi 6s": 4, "Au 5d": 4, "the rest": 11}, "states_at_the_fermi_level_per_eV_per_atom_of_its_element": {"Sm 5d": 0.3, "Au 5d": 0.052, "Bi 6s": 0.029, "Bi 6p": 0.37}}, "structure": {"origin_choice": 2, "cell": {"a": 4.596, "c": 9.901}, "sites": [["Sm", "2c", 0.25, 0.25, 0.2354], ["Au", "2a", 0.75, 0.25, 0], ["Bi", "2b", 0.75, 0.25, 0.5], ["Bi", "2c", 0.25, 0.25, 0.8102]], "relaxed_in": "r²SCAN+rVV10", "starting_structure": "a calculated one from the Materials Project"}, "ground_state": {"method": "r²SCAN+rVV10", "program": "our DFT code", "energy_above_hull_meV_per_atom": 54, "magnetic_order_without_4f_moments": "none"}, "notes_on_the_results": {"notes": ["Part of Sm 5d lies far down, among the s bands, which pull its lower mark down to −8.4 eV, so that isn't given as a value.", "Within 1.5 eV of the Fermi level the density of states, per eV and atom and averaged over about 0.1 eV, is highest (0.73) at the upper end of that range. Within 1.5 eV of the Fermi level it is lowest (0.20) at +0.35 eV."]}, "run_times": {"this_property": ["Our DFT code, r²SCAN+rVV10 single point with density of states (8 atoms, 256 k-points, 1,372-point k-mesh for the density of states): 19 s on 16 vCPUs (AMD EPYC)."]}}